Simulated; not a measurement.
{"formula": "Cu7P12S9Br7", "space_group": "P6_3mc", "property": "refractive index and optical absorption", "method": {"name": "r²SCAN by independent particles, moved to HSE06's gap, without excitons, local fields, phonons or spin–orbit coupling", "program": "dft", "known_error": "In our tests on 54 crystals with direct gaps over 1.2 eV, it missed the refractive index measured below the gap by 3% on average, while Abbe numbers were about a quarter too high, and absorption near the edge was often only half the measured."}, "notes": ["Local fields, which are strong in a molecule or a molecular ion, would lower the index most along its bonds, and can halve the birefringence.", "The onsets share the error of HSE06's gap. In our tests on 80 compounds of Cu or Ag, HSE06 missed the measured gap by 0.35 eV on average, and was usually too narrow.", "Coordinates of k are in the reciprocal axes of the conventional cell.", "The remaining notes are on the crystal's structure and ground state.", "r²SCAN puts Cu's and Ag's filled d levels too high, so such a compound's gap is typically 0.6 to 1.1 eV too narrow, and can close."], "caution": "Some of these results are doubtful; see the notes after them.", "structure": {"cell": {"a": 16.816, "c": 6.516}, "sites": [["Cu", "2b", "1/3", "2/3", 0], ["Cu", "6c", 0.0812, 0.9188, 0.0294], ["Cu", "6c", 0.4527, 0.5473, 0.5194], ["P", "6c", 0.1507, 0.8493, 0.1373], ["P", "6c", 0.2607, 0.7393, 0.12], ["P", "12d", 0.1681, 0.4749, 0.3957], ["S", "6c", 0.2048, 0.7952, 0.9209], ["S", "12d", 0.072, 0.3394, 0.3216], ["Br", "2b", "1/3", "2/3", 0.6333], ["Br", "6c", 0.0779, 0.9221, 0.6524], ["Br", "6c", 0.468, 0.532, 0.887]], "relaxed_in": "r²SCAN", "starting_structure": "a calculated one from the Open Quantum Materials Database"}, "values": {"refractive_index_at_long_wavelengths": 2.45, "electronic_permittivity": 6.02, "refractive_index_at_589_nm": 2.64, "refractive_index_at_589_nm_by_polarisation": {"across c": 2.72, "along c": 2.47}, "birefringence_at_long_wavelengths": 0.179, "birefringence_at_589_nm": 0.253, "abbe_number": null, "onset_of_direct_absorption_at_1_per_μm_eV": 2.83, "onset_above_band_gap_eV": 0.29, "onset_of_direct_absorption_at_10_per_μm_eV": 3.17, "direct_absorption_at_589_nm_per_μm": 0, "efficiency_of_an_ideal_solar_cell_0.5_μm_thick_by_direct_absorption_percent": 5.8}, "ground_state": {"method": "r²SCAN", "program": "dft", "energy_above_hull_meV_per_atom": 0, "magnetic_order": "none"}, "notes_on_the_results": {"notes": ["Every transition is moved up by 0.93 eV, which makes the least direct gap 2.80 eV, as in HSE06. The band gap in HSE06 is 2.53 eV, and without phonons nothing is absorbed between the two.", "The transition across r²SCAN's least direct gap, at a point near k = (0.33, 0.22, 0), is weak: its Kane energy 2|p|²/m is 0.06 eV, as a mean over polarisations (0.09 across c and 0.00 along c). The first transition at that point whose mean Kane energy is 1 eV or more lies 0.78 eV higher.", "Some polarisation reaches 1 per μm at 2.81 eV, and at 2.96 eV all of them do, a spread of 0.15 eV. By axis, it is first reached at 2.81 eV across c and 2.96 eV along c.", "Up to 10 eV, the mean ε₂, smoothed by 0.1 eV, has 5 peaks, of which the lowest in energy and the most prominent are 5.2 at 3.5 eV, 7.1 at 4.3 eV, 6.6 at 5.6 eV and 6.6 at 9.0 eV.", "The mean index rises by 0.1843 from 656 to 486 nm, for an Abbe number of 8.9, which doesn't count, since with phonons the crystal would absorb some of that light across its indirect gap.", "Sunlight (AM1.5G) offers 5.8 mA/cm² above the band gap of 2.53 eV, of which a film 500 nm thick on a mirror, with no reflection at its front, absorbs 2.8 by direct transitions. With only the radiative loss of a perfect absorber with that gap, a film's efficiency would be 5.8%."]}, "run_times": {"this_property": ["HSE06 single point with band energies (70 atoms, 3 k-points, bands at 6 k-points): 6.0 min on 32 vCPUs (Intel Xeon).", "r²SCAN single point with independent-particle optics (70 atoms, 20 k-points, 590 bands, k·p interpolation between the k-points): 5.3 min on 16 vCPUs (Intel Xeon).", "r²SCAN single point with independent-particle optics (70 atoms, 20 k-points, 1 k-point for the optics, 115 empty bands): 83 s on 16 vCPUs (AMD EPYC).", "Together these used 5.0 vCPU-hours."]}}